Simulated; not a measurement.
{"formula": "BaMn2(P2O7)2", "space_group": "P-1", "property": "core-level shift in X-ray photoemission", "of": {"line": "Ba 3d", "reference": "barium, in space group 229"}, "method": {"name": "r²SCAN without a U or spin–orbit coupling, with a core electron taken out of one atom in a supercell of 84 atoms, and the valence electrons relaxed (ΔSCF). Our own script subtracts the reference crystal's result", "program": "VASP 6.6.1, with our DFT code and pydefect 0.10.1 for a charged supercell's images", "known_error": "Our only tests on magnets were ten lines of Fe, Co, Ni, NiO, Co₃Sn₂S₂, CuBi₂O₄ and VN (to which r²SCAN gives moments), of which divalent Cu's lay 1.5 eV below the measured one, and the others from 0.7 below to 0.4 above, while in ionic oxides without moments most lines were about 1 eV too high."}, "notes": ["The hole leaves the supercell charged. The screening part includes a correction of +0.58 eV for its periodic images, with the electrons' permittivity of 2.9 to 3.9 that our DFT code gives in PBEsol+U.", "Counted from the valence band's top, as the known error's measurements of such crystals are too, a shift tells as much of that top as of the atom's charge. Counted from the Fermi level, as most spectra are, the line would lie higher by up to that top's real distance from the conduction band. The top is r²SCAN's, whose error differs between kinds of state, so a small shift between two crystals with unlike tops may be the functional's.", "A positive shift is a higher binding energy than the reference's. The initial-state part is from the level's depth in the ground state, and the screening part is positive where the hole is screened less well than in the reference. Satellites, vibrations and surfaces are left out.", "The level's depth is from the crystal's own cell, and the screening part from two runs of the supercell with the same settings, with the hole and without. There the hole's atom is a species of its own, and the others may have softer PAW files.", "The reference was calculated at its measured structure.", "The remaining notes are on the crystal's structure and ground state.", "In our tests on oxides, the gap in r²SCAN with a U missed measured ones by 0.5 eV on average, and was about as often too wide as too narrow.", "r²SCAN+U can choose the wrong magnetic order, or give one to a crystal that really has none."], "structure": {"cell": {"a": 6.038, "b": 6.101, "c": 8.196, "alpha": 96.87, "beta": 100.2, "gamma": 105.08}, "sites": [["Ba", "1a", 0, 0, 0], ["Mn", "2i", 0.3798, 0.6918, 0.2324], ["P", "2i", 0.1764, 0.4697, 0.8028], ["P", "2i", 0.4797, 0.2448, 0.3356], ["O", "2i", 0.0726, 0.6872, 0.269], ["O", "2i", 0.2028, 0.647, 0.9546], ["O", "2i", 0.2558, 0.6036, 0.6566], ["O", "2i", 0.3164, 0.3664, 0.2372], ["O", "2i", 0.3288, 0.3059, 0.836], ["O", "2i", 0.4339, 0.0157, 0.2172], ["O", "2i", 0.4532, 0.2299, 0.5105]], "relaxed_in": "r²SCAN+U (U = 1.7 eV on Mn)", "starting_structure": "a guess, made by putting other elements into another crystal's structure, and relaxing or resizing it with learned potentials"}, "values": {"binding_energy_from_the_valence_band_top_eV": 779.58, "binding_energy_shift_eV": -0.92, "initial_state_part_eV": -3.28, "screening_part_eV": 2.37, "counted_from": "the valence band's top", "reference_counted_from": "the Fermi level"}, "ground_state": {"method": "r²SCAN+U", "program": "our DFT code", "energy_above_hull_meV_per_atom": 0, "magnetic_order": "antiferromagnetic"}, "notes_on_the_results": {"notes": ["The spins were started in the crystal's antiferromagnetic order, but without its U. The reference, barium, is calculated with no moments allowed, so any shift includes what the moments themselves do."]}, "run_times": {"this_property": ["Our DFT code, PBEsol+U DFPT permittivity and Born charges with their ground state (21 atoms, 120 k-points, further k-points of its own for the field's response, spin-polarised): 75 s on 16 vCPUs (AMD EPYC).", "pydefect, image-charge correction: 1 s on 4 vCPUs (AMD EPYC).", "Its runs, timed or not, include those on its reference."]}}